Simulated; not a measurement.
{"formula": "YRuZn2", "space_group": "Pnma", "property": "Bader charges", "method": {"name": "r²SCAN, with Bader's analysis of the density", "program": "our DFT code", "known_error": "In our tests on over 100 crystals, our DFT code's and VASP's mean charges of an element differed by 0.01 e in the median, and by about 0.3 e at most, in perchlorates, where our DFT code's match a calculation with all the electrons."}, "notes": ["A Bader charge is not an oxidation state: in a salt it's usually smaller, and in an alloy it also counts how the atoms share the space.", "Our own script averages the atoms' charges, and gives any maximum of the density on a bond between two like atoms of a non-metal or metalloid to those atoms.", "Electrons between the atoms, as in an electride, count as an atom's unless the density has a maximum there."], "structure": {"cell": {"a": 7.416, "b": 7.156, "c": 5.437}, "sites": [["Y", "4c", 0.0457, 0.25, 0.1037], ["Ru", "4c", 0.3738, 0.25, 0.846], ["Zn", "8d", 0.1624, 0.0561, 0.5876]], "relaxed_in": "r²SCAN", "starting_structure": "a calculated one from the Alexandria database"}, "values": {"mean_charges_e": {"Y": 1.63, "Ru": -1.22, "Zn": -0.2}, "mean_basin_volumes_Å3": {"Y": 16.1, "Ru": 22.3, "Zn": 16.8}}, "ground_state": {"method": "r²SCAN", "program": "our DFT code", "energy_above_hull_meV_per_atom": 30, "magnetic_order": "none"}, "run_times": {"this_property": ["Our DFT code, r²SCAN single point with Bader charges (16 atoms, 300 k-points): 19 s on 16 vCPUs (AMD EPYC)."]}}